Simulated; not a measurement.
{"formula": "Hg3O(AsO4)", "space_group": "P2_1/c", "property": "effective masses", "method": {"name": "r²SCAN without spin–orbit coupling or phonons, as the bare bands' conductivity masses, averaged over each edge's carriers at 300 K", "program": "The DFT code and BoltzTraP2 26.3.1", "known_error": "We have no test on bands as narrow as its holes', whose masses depend strongly on the functional, and whose real carriers often hop as small polarons, while in our tests the electrons' masses of 12 semiconductors were 8% off HSE06's."}, "notes": ["A carrier's mass is the harmonic mean over directions.", "The distance to the next band is the least at one k-point, among the states within 0.1 eV of the edge.", "Coordinates of k are in the reciprocal axes of the conventional cell.", "The remaining notes are on the crystal's structure and ground state.", "The gap in r²SCAN is typically 20 to 30% too narrow, by our tests."], "caution": "Some of these results are doubtful; see the notes after them.", "values": {"electron_mass_mₑ": 0.86, "electron_masses_by_direction_mₑ": {"along b": 0.62, "at 14° from [101]": 1.0, "at 12° from [10−1]": 1.2}, "electron_density_of_states_mass_mₑ": 1.4, "effective_density_of_conduction_states_at_300_K_per_cm3": 4.2e+19, "conduction_bottom_at": "near k = (0, 0.39, 0)", "distance_to_the_next_conduction_band_eV": 0.0, "hole_mass_mₑ": 5.5, "hole_masses_by_direction_mₑ": {"at 7° from a": 3.5, "along b": 7.5, "at 7° from the normal to the ab plane": 7.7}, "hole_density_of_states_mass_mₑ": 10, "effective_density_of_valence_states_at_300_K_per_cm3": 8e+20, "valence_top_at": "near k = (0.01, 0.15, 0.3)", "distance_to_the_next_valence_band_eV": 0.0}, "structure": {"cell": {"a": 7.06, "b": 9.103, "c": 10.538, "beta": 122.09}, "sites": [["Hg", "4e", 0.0415, 0.131, 0.0524], ["Hg", "4e", 0.2292, 0.0089, 0.4867], ["Hg", "4e", 0.3422, 0.1383, 0.845], ["As", "4e", 0.2985, 0.7405, 0.2907], ["O", "4e", 0.0469, 0.6781, 0.2468], ["O", "4e", 0.1433, 0.1372, 0.6157], ["O", "4e", 0.3299, 0.7313, 0.1433], ["O", "4e", 0.3454, 0.5824, 0.8553], ["O", "4e", 0.4894, 0.1315, 0.0749]], "relaxed_in": "r²SCAN", "starting_structure": "a calculated one from the Materials Project"}, "ground_state": {"method": "r²SCAN", "program": "dft", "energy_above_hull_meV_per_atom": 0, "magnetic_order": "none"}, "notes_on_the_results": {"notes": ["HSE06 puts the valence top at Γ, so the holes' masses may differ from these."]}, "run_times": {"this_property": ["r²SCAN single point with band energies, 7 runs (36 atoms, 24 k-points): from 13 s (bands at 2 k-points) to 3.1 min (bands at 320 k-points) on 16 vCPUs (Intel Xeon), summing to 12 min.", "BoltzTraP2, band interpolation and Boltzmann transport (36 atoms, 8 bands, 725 irreducible k-points): 17 s on 4 vCPUs (AMD EPYC).", "Together these used 3.3 vCPU-hours."]}}